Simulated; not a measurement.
{"formula": "Ca2NF", "space_group": "Fd-3m", "property": "orbital make-up of the electronic states", "method": {"name": "r²SCAN, with Löwdin's projections of the states", "program": "our DFT code", "known_error": "In our tests on 61 crystals, our DFT code and VASP agreed within 0.05 eV on a centre and 1 point on a share nine times in ten, but another choice of orbitals often changes a share by 10 to 60% of itself, and typically moves a centre by 0.1 eV, or by 0.3 for an early metal's d and 0.7 for a metal's p."}, "notes": ["Our DFT code projects the states on free atoms' orbitals, made orthogonal by Löwdin's method, and our own script averages over energy, so counts and shares are approximate.", "A shell's centre is the mean energy of the middle 80% of its filled states, over all its element's atoms, and its marks are the means around their 10% and 90% points. Its count includes its share of the bonds, so a formally empty shell has one too.", "What a shell has below the lowest energy that is counted, as in the 2s bands of N, O and F, is left out, so its count can be short.", "Energies are from the valence-band top, and states are counted down to −12 eV. A shell may have gaps between its marks, so its centre is a mean and needn't be a level. Weight in a distant band can pull a mark far out, and the centre too.", "The shares of the highest filled and the lowest empty state are means over any states that are degenerate with them. Those within 0.3 eV can differ, since a flatter band nearby can outweigh that state.", "The empty d shell of Ca is projected on for the shares, and not for the counts.", "The d shell of Ca is wide enough to take in part of the neighbours' states, so its weight in the filled states can be too high.", "The remaining notes are on the crystal's structure and ground state.", "The gap in r²SCAN is typically 20 to 30% too narrow, by our tests."], "caution": "Some of these results are doubtful; see the notes after them.", "values": {"filled_shells": {"N 2p": {"electrons_per_atom": 4.9, "centre_eV": -0.51, "lower_mark_eV": -1.1, "upper_mark_eV": -0.1}, "F 2p": {"electrons_per_atom": 5.8, "centre_eV": -6.32, "lower_mark_eV": -6.6, "upper_mark_eV": -6.1}}, "shares_within_0.3_eV_of_the_valence_band_top_percent": {"N 2p": 75, "Ca 3d": 22, "the rest": 2}, "shares_within_0.3_eV_of_the_conduction_band_bottom_percent": {"Ca 3d": 42, "N 2p": 3, "F 2p": 1, "the rest": 55}, "shares_of_the_highest_filled_state_percent": {"N 2p": 78, "Ca 3d": 20, "the rest": 2}, "shares_of_the_lowest_empty_state_percent": {"Ca 3d": 35, "the rest": 65}}, "structure": {"origin_choice": 2, "cell": {"a": 9.93}, "sites": [["Ca", "32e", 0.2396, 0.2396, 0.2396], ["N", "16c", 0, 0, 0], ["F", "16d", 0.5, 0.5, 0.5]], "relaxed_in": "r²SCAN", "starting_structure": "a calculated one from the Open Quantum Materials Database"}, "ground_state": {"method": "r²SCAN", "program": "our DFT code", "energy_above_hull_meV_per_atom": 0, "magnetic_order": "none"}, "notes_on_the_results": {"notes": ["The rest of the states lies in shells that aren't named, such as most elements' outer s, or in no orbital, as between the atoms. At the conduction-band bottom it is so large that the named shells are a poor description. Most metals' empty p shells aren't projected on, so their neighbours' counts and shares take in part of that weight."]}, "run_times": {"this_property": ["Our DFT code, r²SCAN single point with density of states, 2 runs (16 atoms, 5×5×5 k-mesh, 10×10×10 k-mesh for the density of states): 6 to 15 s each on 16 vCPUs.", "Of these, the runs added for the analysis of the shells used 4.0 vCPU-minutes.", "Of these, the runs added for the analysis of the band edges used 96 vCPU-seconds."]}}